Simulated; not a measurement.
{"formula": "Na4GeO4", "space_group": "P-1", "property": "point defect", "of": {"defect": "Al on Ge's site"}, "method": {"name": "HSE06 supercell at one k-point, with the atoms held where r²SCAN left them after a search in PBEsol, and corrected for its size", "program": "VASP 6.6.1, with our DFT code for the band gap and the permittivities, and pydefect 0.10.1 for the correction", "known_error": "Only two deep acceptors' levels were checked, which were 0.06 and 0.13 eV deeper than measured; it binds localised holes less deeply than our study in r²SCAN, by up to 2 eV in the widest gaps."}, "notes": ["Charges from +1 to −1 were calculated, in a supercell of 72 atoms whose images lie 10.6 Å apart. There, at one mean-value k-point, away from Γ, VASP relaxed seven defect structures with PBEsol, and then, with r²SCAN, the best at each charge that the defect held. A relaxation stops, often at its first step in the second functional, once it is predicted to gain under 4 meV more in the first or 8 meV in the second, and that gain is counted. One that runs out of steps may have up to 50 meV left. The size correction (after Kumagai and Oba) uses a static permittivity of 5.8 to 7.2 by axis.", "Each charge's spin was chosen in PBEsol, at a k-point that splits degenerate levels, so a higher one may be the true one. Only the nearest neighbours are listed, so longer bonds may be left out.", "The remaining notes are on the crystal's structure and ground state.", "The gap in r²SCAN is typically 20 to 30% too narrow, by our tests."], "caution": "Some of these results are doubtful; see the notes after them.", "values": {"host_band_gap_eV": 4.66, "stable_charges": [1, 0, -1], "further_charges_may_be_stable": true, "transition_levels": [{"charges": "+1/0", "above_valence_band_eV": 0.4, "below_conduction_band_eV": 4.26}, {"charges": "0/-1", "above_valence_band_eV": 1.72, "below_conduction_band_eV": 2.94}]}, "structure": {"cell": {"a": 5.664, "b": 5.673, "c": 8.563, "alpha": 81.3, "beta": 71.41, "gamma": 68.08}, "sites": [["Na", "2i", 0.0197, 0.2661, 0.4353], ["Na", "2i", 0.1065, 0.7288, 0.1792], ["Na", "2i", 0.2593, 0.2432, 0.013], ["Na", "2i", 0.4483, 0.2399, 0.6038], ["Ge", "2i", 0.343, 0.721, 0.755], ["O", "2i", 0.1401, 0.5305, 0.8047], ["O", "2i", 0.2042, 0.9741, 0.6239], ["O", "2i", 0.3373, 0.4702, 0.3613], ["O", "2i", 0.3518, 0.846, 0.9273]], "relaxed_in": "r²SCAN", "starting_structure": "a calculated one from the Materials Project"}, "ground_state": {"method": "r²SCAN", "program": "our DFT code", "energy_above_hull_meV_per_atom": 0, "magnetic_order": "none"}, "notes_on_the_results": {"notes": ["VASP then ran HSE06 on three of the defect's structures and on the perfect cell, with the atoms held. Those are the states that were stable in r²SCAN or might become so, and the hybrid hasn't tested any other charge. The valence-band top is the perfect cell's highest level, moved by r²SCAN's step from its k-point to the true top, and the gap of 4.7 eV is HSE06's by our DFT code.", "As the Fermi level rises through the gap, the defect's charge goes from +1 to 0, then −1. (+1/0) lies 0.40 eV above the valence-band top and 4.26 eV below the conduction-band bottom. (0/−1) lies 1.72 eV above the valence-band top and 2.94 eV below the conduction-band bottom.", "Counting from the valence-band top, the study from r²SCAN's energies, in the same gap, has (0/−1) at 2.60 eV. That study's energy at a charge of 0 isn't plain r²SCAN's, whose self-interaction tends to spread a carrier. The trapped hole's energy is taken from its orbital, as calculated in the same structure without that carrier.", "At a charge of −1, it has 4 O at 1.76 to 1.79 Å, where Ge had 4 O at 1.75 to 1.78 Å. At a charge of 0, with one unpaired electron and 92% of the atoms' spin on two O, it has 4 O at 1.72 to 1.80 Å, where Ge had 4 O at 1.75 to 1.78 Å. At a charge of +1, with two unpaired electrons and 93% of the atoms' spin on four O, it has 4 O at 1.74 to 1.77 Å, where Ge had 4 O at 1.75 to 1.78 Å.", "With self-interaction taken out, the study in r²SCAN traps a hole 2.60 eV from the valence-band top, at a charge of 0. Methods can differ by half an eV or more on such a carrier, even on one structure.", "No starting structure put a second hole into the first one's distortion, so a state with two may lie lower than any here, which would deepen its level or add one.", "In the study in r²SCAN, the last hole at a charge of +1 is bound hardly more deeply, if at all, than one that traps itself in the perfect crystal, which gains 0.87 eV with its self-interaction avoided. So it may belong or pass to the host, and that charge may not be stable. HSE06 often makes so wide a gap too narrow, by a few tenths of an eV or, in the widest, by over 2 eV, so levels may lie further from one edge or both than is given, and one just inside the true gap may be missed."]}, "run_times": {"this_property": ["Our DFT code, r²SCAN single point (18 atoms, 48 k-points): 15 s on 4 vCPUs (AMD EPYC).", "Our DFT code, HSE06 single point with band energies (18 atoms, 24 k-points, bands at 2 k-points): 78 s on 16 vCPUs (AMD EPYC).", "Our DFT code, r²SCAN single point with band energies (18 atoms, 75 k-points, bands at 4 k-points): 7 s on 16 vCPUs (AMD EPYC).", "Our DFT code, r²SCAN DFPT Γ-point phonons, permittivity and Born charges with their ground state (18 atoms, 48 k-points, further k-points of its own for the field's response): 52 s on 16 vCPUs (AMD EPYC).", "pydefect, finite-size charge corrections, 17 runs: 2 to 3 s each on 4 vCPUs, summing to 38 s.", "Its runs, timed or not, include those on the perfect crystal, and the semilocal search for the defect's structures."]}}